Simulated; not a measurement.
{"formula": "Co2IrSi", "space_group": "F-43m", "property": "magnetic ground state among collinear orders", "method": {"name": "r²SCAN", "program": "dft", "known_error": "On metals of V to Ni other than oxides and halides in our tests, it told rightly whether a magnet has a net moment or is an antiferromagnet in 82 of 96, made strong magnets' net moments 14% too large on average, and gave moments to 13 of 22 that have no magnetic order. Its competing phases and elements may have used any of our builds. Put on one zero, their energies agreed within 0.13 meV per atom in nine of ten, but about one magnetic run in fifty ended in another state."}, "notes": ["The moments are spins alone, and a site's is that within a sphere whose radius is about 0.4 of its atom's shortest bond.", "A label such as Co1 counts that element's sites, in the structure's order.", "The values with spin–orbit coupling rest on a further run, with no atom moved and the spins started along c. All the others leave it out.", "Moments that are too large can reverse the polarisation's sign, as they do in iron.", "r²SCAN puts the magnetic metals Cr, Fe and Co too low in energy beside many of their compounds, so one that has been made can seem unstable, most of all where that element is among its competing phases.", "In our tests r²SCAN made most magnetic metals' net moments too large, a few by over half. A weak moment can be several times too large, and even a large one may not be real."], "caution": "Some of these results are doubtful; see the notes after them.", "structure": {"cell": {"a": 5.752}, "sites": [["Co", "4a", 0, 0, 0], ["Co", "4c", 0.25, 0.25, 0.25], ["Ir", "4b", 0.5, 0.5, 0.5], ["Si", "4d", 0.75, 0.75, 0.75]], "relaxed_in": "r²SCAN", "starting_structure": "a calculated one from the Alexandria database"}, "values": {"magnetic_order": "ferromagnetic", "kind_of_order_is_decided_in_this_method": true, "net_moment_μB_per_formula_unit": 3.23, "magnetisation_T": 0.79, "site_moments_μB": {"Co1": 1.52, "Co2": 1.71, "Ir": 0.26, "Si": -0.04}, "spin_polarisation_at_fermi_level_percent": -33, "with_spin_orbit": {"sizes_of_spin_moments_μB": {"Co": {"from": 1.53, "to": 1.71}, "Ir": 0.26}, "net_spin_moment_μB_per_formula_unit": 3.24}, "without_it_on_the_same_k_points": {"sizes_of_spin_moments_μB": {"Co": {"from": 1.53, "to": 1.72}, "Ir": 0.27}, "net_spin_moment_μB_per_formula_unit": 3.25}, "list_of_orders": [{"order": "parallel spins", "energy_meV_per_magnetic_atom": 0}, {"order": "spins opposed in 1/4 of the Co1–Co2 pairs at 2.52 Å, half of the Co2–Co2 pairs at 4.27 Å and 3/4 of the Co1–Co2 pairs at 4.52 Å", "energy_meV_per_magnetic_atom": 47}, {"order": "spins opposed in 1/4 of the Co1–Co2 pairs at 2.52 Å, half of the Co2–Co2 pairs at 4.27 Å and half of the Co1–Co2 pairs at 4.52 Å", "energy_meV_per_magnetic_atom": 56}]}, "ground_state": {"method": "r²SCAN", "program": "dft", "energy_above_hull_meV_per_atom": 76}, "notes_on_the_results": {"notes": ["By their coarse meshes of k-points, the list's energies can be several meV off.", "The polarisation is averaged over about 0.1 eV, and is negative since it favours the minority spin.", "The crystal's relaxation moved far from the starting structure.", "The crystal's relaxation began in space group I-4m2 with 4 atoms in the primitive cell, and ended within 0.03 Å of the higher symmetry of space group F-43m.", "This is the lowest state found from 16 collinear starts. The list's distances and energies, per Co, are from rougher runs with fewer k-points, on the structure to which parallel spins first relaxed. With the two compared states relaxed and with the full k-points, the best other state lies 153 meV per Co higher. The list leaves out further states, from +73 up.", "It isn't a half-metal: the minority spin has a gap of 0.47 eV, but the Fermi level lies 0.05 eV below it."]}}